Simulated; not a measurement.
{"title": "On ZnF₂(110), SiCl₂(CH₃)₂ hands one Cl to one Zn atom, and leaves with one of the surface's halogen atoms", "sort": "barrier of a ligand exchange", "process": "A model of a step in thermal atomic layer etching. Materials and reagents are varied systematically, so this pair needn't be a known or workable etch.", "equation": "F* + SiCl₂(CH₃)₂ → Cl* + SiFCl(CH₃)₂", "notation": "A star marks what is bound to the surface. Each gas is the one written molecule, though some would condense or form dimers, as those of Al and Ga do strongly.", "surface": "ZnF₂(110). The reacting atom is one of the top Zn atoms, chosen for its low coordination. It starts with 5 F as neighbours, of which no F is terminal. Only paths that hand the ligand to that atom were searched.", "series": [{"series": "On fluorides and fluorinated surfaces, SiCl₂(CH₃)₂ hands one Cl to a metal atom, and leaves with one of the surface's halogen atoms", "what_changes": "the surface", "here": "ZnF₂(110)"}, {"series": "On surfaces of ZnF₂, SiCl₂(CH₃)₂ hands one Cl to a metal atom, and leaves with one of the surface's halogen atoms", "what_changes": "the face or the site", "here": "ZnF₂(110)"}, {"series": "On the (110) face of a rutile difluoride, SiCl₂(CH₃)₂ hands one Cl to a metal atom, and leaves with one of the surface's halogen atoms", "what_changes": "the compound", "here": "ZnF₂"}, {"series": "On ZnF₂(110), a reagent hands one Cl to one Zn atom, and leaves with one of the surface's halogen atoms", "what_changes": "the reagent", "here": "SiCl₂(CH₃)₂"}, {"series": "On ZnF₂(110), a compound of Si hands one Cl to one Zn atom, and leaves with one of the surface's halogen atoms", "what_changes": "the ligands that stay", "here": "SiCl₂(CH₃)₂"}], "method": {"slab": "The slab was cut from the crystal, at r²SCAN+rVV10's lattice, as a stoichiometric and nonpolar one whose ending the learned potential PET-MAD chose. Both its sides were relaxed in r²SCAN+rVV10 before its lowest atoms were held. For this record DFT relaxed all but the 40 held atoms of the slab's 144 (Zn₄₈F₉₆), in a periodic cell of 13.24 by 14.13 Å at 62° (1.65 nm²) that is 27.5 Å high.", "dft": "Plane-wave PAW DFT, with a cutoff of 570 eV (around which the plane waves fade out), the Γ point alone, Gaussian smearing of 0.02 eV and a dipole correction. Each gas is one molecule in a box, at the same cutoff. Structures were converged on r²SCAN+rVV10's own forces, to 0.03 eV/Å unless a doubt says otherwise, by our optimiser, in which a learned potential only chooses the next point. Each energy is then a single point with a search for lower electronic states, magnetic ones included. The values in HSE06-D3(BJ), rev-vdW-DF2, RPBE and ωB97M-V are such single points on r²SCAN+rVV10's structures, and not those methods' own minima or saddles. RPBE has no dispersion term, so can put a state that dispersion binds, as it does a large adsorbed molecule, far too high.", "search": "Paths were searched with the potential PET-MAD (PET-MAD-S 1.6, learned from r²SCAN without spin), with D3(BJ) added. From 32 choices of reacting atoms it relaxed 218 poses with the bonds half made, tried to climb from 35 of them to saddles, and drove the bonds from 20 other starts, and found 25 paths, repeats included. The choices were of these sorts: Si goes to a bridging F that isn't bonded to that Zn atom; Si goes to a bridging F of the same Zn atom. 4 of the lowest paths were then tried in DFT. The record gives one that runs downhill from the gas if there is one, and otherwise the lowest, preferring those without side reactions. Each saddle has a negative curvature in DFT, and was followed down on both sides. A lower path, or another reaction altogether, may exist. Any barrier between the gas and the path's start wasn't searched for in DFT. Where a path's products lie above its saddle, it was ranked mostly by their energy in the potential. The potential also searched for deeper bound states, from about 30 starts in which the ligand had already passed.", "zero_point_terms": "They are harmonic, from the vibrations of 20 atoms at and around the reacting bonds, with all the others held.", "warnings": "The optimiser's points go through the program's interface for dynamics, which can warn of a trajectory's energy whenever the search jumps to an unrelated structure. A real change of electronic state at a given structure shows against its single point, and is then listed as a doubt."}, "known_errors": ["This sort missed our check against the temperatures at which chlorosilanes begin to exchange Cl for F on fluoride powders, which tests only an order. Over 14 cases, the path's highest point over the free reagent in r²SCAN+rVV10 put 16 of 22 like pairs (73%) in the measured order, where the mark was 75% and chance gives 50%. No other reagent or sort of surface was tested. Si(CH₃)₄, which doesn't react, lay above SiCl₄ on 5 of the 5 fluorides that have both values, where the mark was 5 of 6. No single step's measured barrier was found.", "A search with twice the effort and another seed led DFT to a highest saddle or a product over 0.1 eV lower in 8 of 28 repeated cases (by up to 1.19 eV), and to another sort of outcome in 3. On bare oxides alone, it found a lower one in 4 of 7. A finer k-mesh changed 14 cases' energies by 0.003 eV on average (0.4% of their mean size), and by at most 0.01.", "Molecules and crystals passed our check of the changes between like cases, against measured or tabulated enthalpies, which include the vibrations that these energies lack. r²SCAN+rVV10's mean errors, with their shares of the enthalpies' mean size, were 0.17 eV (5%) for 19 sublimations of halides, 0.10 eV (9%) for 13 gaseous dimers and adducts, 0.31 eV (33%) for 9 gas reactions that each exchange two to four F for Cl (half of it from InF₃ alone) and 0.33 eV (35%) for 4 reactions that form gaseous acetylacetonates. In the first two groups its values mostly lie above the enthalpies. On r²SCAN+rVV10's structures the four shares were 4, 8, 50 and 52% in HSE06-D3(BJ); 11, 10, 39 and 46% in rev-vdW-DF2; 43, 42, 41 and 53% in RPBE; 4, 5, 35 and 24% in ωB97M-V.", "Energies are electronic ones, extrapolated to no smearing, with no zero-point, thermal or entropy terms and no spin–orbit coupling. They hold for this slab and coverage, and the slab's size wasn't varied for this case."], "reacting_bonds": {"site_and_mechanism": "Si goes to a bridging F that isn't bonded to that Zn atom", "bonds_to_form": ["Cl146–Zn43", "Si145–F130"], "bonds_to_break": ["Si145–Cl146"]}, "outcome": "One saddle was found on the path. Off this path, a larger rise is the leaving molecule's desorption (with any later settling of the surface), after the exchange, from the most strongly bound state that a separate search found.", "values": [{"quantity": "barrier", "definition": "The energy of the saddle less that of the adsorbed complex. The path itself starts 0.32 eV above the latter, and no barrier between those two was calculated.", "eV": {"r²SCAN+rVV10": 0.89, "HSE06-D3(BJ)": 0.87, "rev-vdW-DF2": 0.81, "RPBE": 0.86, "ωB97M-V": 0.83}, "agreement": "The slab's 4 methods with dispersion span 0.08 eV, or 9% of r²SCAN+rVV10's value.", "zero_point_term_to_add_eV": {"r²SCAN+rVV10": 0.0}}, {"quantity": "saddle's energy from the gas", "definition": "The energy of the saddle less that of the reactants apart. It's negative where the saddle lies below the gas's level.", "eV": {"r²SCAN+rVV10": -0.26, "HSE06-D3(BJ)": -0.18, "rev-vdW-DF2": -0.1, "RPBE": 0.99, "ωB97M-V": -0.23}, "agreement": "The slab's 4 methods with dispersion agree on the sign, and span 0.16 eV, or 62% of r²SCAN+rVV10's value. RPBE, without dispersion, has the opposite sign to r²SCAN+rVV10.", "zero_point_term_to_add_eV": {"r²SCAN+rVV10": 0.02}}, {"quantity": "reverse barrier", "definition": "The energy of the saddle less that of the path's end.", "eV": {"r²SCAN+rVV10": 0.79, "HSE06-D3(BJ)": 0.79, "rev-vdW-DF2": 0.68, "RPBE": 0.69, "ωB97M-V": 0.77}, "agreement": "The slab's 4 methods with dispersion span 0.11 eV, or 14% of r²SCAN+rVV10's value.", "zero_point_term_to_add_eV": {"r²SCAN+rVV10": 0.0}}, {"quantity": "largest rise", "definition": "Each method's own largest rise from one state to a later one, between the reactants and the products, among the path's states that it calculated. In r²SCAN+rVV10 it's from the adsorbed complex to the saddle.", "eV": {"r²SCAN+rVV10": 0.89, "HSE06-D3(BJ)": 0.87, "rev-vdW-DF2": 0.81, "RPBE": 0.99, "ωB97M-V": 0.83}, "agreement": "The slab's 4 methods with dispersion span 0.08 eV, or 9% of r²SCAN+rVV10's value.", "zero_point_term_to_add_eV": {"r²SCAN+rVV10": 0.0}}, {"quantity": "adsorption energy", "definition": "The energy of the adsorbed complex less that of the reactants apart. It's negative where the gas binds, before it reacts. Only places near the reacting sites were searched.", "eV": {"r²SCAN+rVV10": -1.15, "HSE06-D3(BJ)": -1.05, "rev-vdW-DF2": -0.91, "RPBE": 0.13, "ωB97M-V": -1.06}, "agreement": "The slab's 4 methods with dispersion agree on the sign, and span 0.24 eV, or 21% of r²SCAN+rVV10's value. RPBE, without dispersion, has the opposite sign to r²SCAN+rVV10.", "zero_point_term_to_add_eV": {"r²SCAN+rVV10": 0.02}}, {"quantity": "reaction energy", "definition": "The energy of the products apart less that of the reactants apart. It's negative where the step releases energy. The surface after was relaxed from this path's end, and may not be in its lowest form.", "eV": {"r²SCAN+rVV10": -0.73, "HSE06-D3(BJ)": -0.67, "rev-vdW-DF2": -0.71, "RPBE": -0.49, "ωB97M-V": -0.75}, "agreement": "The slab's 4 methods with dispersion agree on the sign, and span 0.08 eV, or 11% of r²SCAN+rVV10's value. RPBE, without dispersion, has the same sign as r²SCAN+rVV10.", "zero_point_term_to_add_eV": {"r²SCAN+rVV10": 0.0}}, {"quantity": "reaction energy before anything leaves", "definition": "The energy of the path's end less that of the reactants apart.", "eV": {"r²SCAN+rVV10": -1.04, "HSE06-D3(BJ)": -0.96, "rev-vdW-DF2": -0.78, "RPBE": 0.3, "ωB97M-V": -1.01}, "agreement": "The slab's 4 methods with dispersion agree on the sign, and span 0.26 eV, or 25% of r²SCAN+rVV10's value. RPBE, without dispersion, has the opposite sign to r²SCAN+rVV10.", "zero_point_term_to_add_eV": {"r²SCAN+rVV10": 0.02}}, {"quantity": "desorption energy of what leaves", "definition": "The energy of the products apart less that of the path's end. It includes the surface's relaxation afterwards, and no barrier to it was searched for.", "eV": {"r²SCAN+rVV10": 0.32, "HSE06-D3(BJ)": 0.29, "rev-vdW-DF2": 0.07, "RPBE": -0.79, "ωB97M-V": 0.26}, "agreement": "The slab's 4 methods with dispersion agree on the sign, and span 0.25 eV, or 78% of r²SCAN+rVV10's value. RPBE, without dispersion, has the opposite sign to r²SCAN+rVV10.", "zero_point_term_to_add_eV": {"r²SCAN+rVV10": -0.02}}, {"quantity": "energy of the deepest bound state that a separate search found", "definition": "From the reactants apart. The potential proposed it, and DFT relaxed it. The way into it wasn't calculated. In it the exchange is done, and the molecule that is to leave is still adsorbed. It has the bonds Zn22–Cl146 2.32, Zn24–Cl146 2.32, Zn42–Cl147 2.54, Zn43–F130 2.16, F130–Si145 1.63, Si145–Cl147 2.10, Si145–C148 1.83 and Si145–C152 1.83 Å.", "eV": {"r²SCAN+rVV10": -1.99, "HSE06-D3(BJ)": -1.86, "rev-vdW-DF2": -1.64, "RPBE": -0.46, "ωB97M-V": -1.9}, "agreement": "The slab's 4 methods with dispersion agree on the sign, and span 0.35 eV, or 18% of r²SCAN+rVV10's value. RPBE, without dispersion, has the same sign as r²SCAN+rVV10."}, {"quantity": "rise from that state", "definition": "The energy of the leaving gas and the surface after the step, less that state's. It is the leaving molecule's desorption (with any later settling of the surface), after the exchange, from the most strongly bound state that a separate search found. It matters only if the molecule reaches that state. The other values count from the path's own states.", "eV": {"r²SCAN+rVV10": 1.27, "HSE06-D3(BJ)": 1.19, "rev-vdW-DF2": 0.92, "RPBE": -0.03, "ωB97M-V": 1.16}, "agreement": "The slab's 4 methods with dispersion span 0.35 eV, or 28% of r²SCAN+rVV10's value."}], "rate_constants": {"about": "log₁₀ of rates in s⁻¹ over one saddle at one site, by harmonic transition-state theory. Each takes its method's energies, and r²SCAN+rVV10's quantum vibrations of the atoms that the zero-point terms cover, with those under 50 cm⁻¹ raised to that. The spread is that of the methods with dispersion. It isn't the whole error, since tunnelling, other paths, anharmonic motion and the other atoms' entropy are left out. None is given where a barrier is too low for the theory, or from a molecule that the method binds by under 3kT. They haven't been checked against measurements, and aren't rates of growth or etching.", "tables": [{"of": "From the gas over the saddle. It's for a free site and an ideal gas at 1 Torr, and holds while adsorbed molecules mostly desorb again. None is given where they would mostly fill the site.", "rates": [{"celsius": 150, "log10_per_second": {"r²SCAN+rVV10": null, "HSE06-D3(BJ)": 1.4, "rev-vdW-DF2": 0.5, "RPBE": -12.5, "ωB97M-V": null}}, {"celsius": 250, "log10_per_second": {"r²SCAN+rVV10": 2.0, "HSE06-D3(BJ)": 1.2, "rev-vdW-DF2": 0.4, "RPBE": -10.1, "ωB97M-V": 1.7}, "spread_in_decades": 1.6}, {"celsius": 350, "log10_per_second": {"r²SCAN+rVV10": 1.7, "HSE06-D3(BJ)": 1.0, "rev-vdW-DF2": 0.4, "RPBE": -8.4, "ωB97M-V": 1.5}, "spread_in_decades": 1.3}]}, {"of": "From the adsorbed complex over the saddle. The molecule can desorb instead, so this doesn't rank gases by how readily they react.", "rates": [{"celsius": 150, "log10_per_second": {"r²SCAN+rVV10": 1.3, "HSE06-D3(BJ)": 1.6, "rev-vdW-DF2": 2.3, "RPBE": null, "ωB97M-V": 2.1}, "spread_in_decades": 1.0}, {"celsius": 250, "log10_per_second": {"r²SCAN+rVV10": 3.3, "HSE06-D3(BJ)": 3.6, "rev-vdW-DF2": 4.2, "RPBE": null, "ωB97M-V": 3.9}, "spread_in_decades": 0.9}, {"celsius": 350, "log10_per_second": {"r²SCAN+rVV10": 4.7, "HSE06-D3(BJ)": 4.9, "rev-vdW-DF2": 5.4, "RPBE": null, "ωB97M-V": 5.2}, "spread_in_decades": 0.7}]}, {"of": "Backwards from the path's end over the saddle. The molecule can desorb instead, so this doesn't rank gases by how readily they react.", "rates": [{"celsius": 150, "log10_per_second": {"r²SCAN+rVV10": 2.5, "HSE06-D3(BJ)": 2.5, "rev-vdW-DF2": null, "RPBE": null, "ωB97M-V": 2.6}}, {"celsius": 250, "log10_per_second": {"r²SCAN+rVV10": 4.3, "HSE06-D3(BJ)": 4.3, "rev-vdW-DF2": null, "RPBE": null, "ωB97M-V": 4.4}}, {"celsius": 350, "log10_per_second": {"r²SCAN+rVV10": 5.5, "HSE06-D3(BJ)": 5.5, "rev-vdW-DF2": null, "RPBE": null, "ωB97M-V": 5.6}}]}]}, "states": {"about": "All of these are r²SCAN+rVV10's, unless a key names another method. An atom's number is its place in the cell, and a bonded neighbour is any atom within about 1.3 times the sum of the covalent radii, which at a saddle can be a mere contact. Energies count from the surface before the step, with any arriving gas far away. An imaginary wavenumber is from DFT's curvature along a direction that the optimiser's model gave, so its size is a lower limit. A slab's gap and edges are those of the whole thin slab at its k-points, surface states and underside included, so they aren't the material's own. Where a molecule has no bound empty level, its LUMO is a state of its box. The dipole is the whole cell's, and is positive where its positive end is on top.", "in_order": [{"state": "the surface before the step", "is": "a minimum", "bonded_neighbours_Å": {"Zn43": "F87 1.96, F100 2.00, F97 2.00, F120 2.00, F123 2.00", "F130": "Zn24 1.93, Zn22 1.93"}, "bader_charges_e": {"Zn43": 1.52, "F130": -0.75}, "gap_eV": {"r²SCAN+rVV10": 3.8, "HSE06-D3(BJ)": 5.56}, "band_edges_from_the_vacuum_eV": {"r²SCAN+rVV10": {"highest_filled": -8.33, "lowest_empty": -4.53}, "HSE06-D3(BJ)": {"highest_filled": -9.63, "lowest_empty": -4.06}}, "dipole_e_Å": -0.01}, {"state": "the arriving gas", "is": "a molecule of SiC₂H₆Cl₂", "lengths_Å": {"Si145–Cl146": 2.06}, "bonded_neighbours_Å": {"Si145": "C148 1.85, C152 1.85, Cl146 2.06, Cl147 2.06", "Cl146": "Si145 2.06"}, "bader_charges_e": {"Si145": 2.97, "Cl146": -0.79}, "homo_lumo_gap_eV": {"r²SCAN+rVV10": 7.34, "HSE06-D3(BJ)": 7.61}}, {"state": "the adsorbed complex", "is": "a minimum off the path, the lowest that was found with the gas whole, which may lie at another site", "energy_eV": -1.15, "lengths_Å": {"Si145–Cl146": 2.09, "Cl146–Zn43": 2.55, "Cl147–Zn42": 2.55}, "bonded_neighbours_Å": {"Zn42": "F83 2.00, F120 2.01, F97 2.01, F94 2.03, F117 2.03, Cl147 2.55", "Zn43": "F87 2.00, F120 2.01, F97 2.01, F100 2.03, F123 2.03, Cl146 2.55", "Si145": "C148 1.83, C152 1.84, Cl146 2.09, Cl147 2.09", "Cl146": "Si145 2.09, Zn43 2.55", "Cl147": "Si145 2.09, Zn42 2.55"}, "bader_charges_e": {"Zn42": 1.5, "Zn43": 1.5, "Si145": 2.94, "Cl146": -0.74, "Cl147": -0.74, "sum over the atoms from the gas": 0.15}, "gap_eV": {"r²SCAN+rVV10": 3.84, "HSE06-D3(BJ)": 5.6}, "dipole_e_Å": 0.96, "other_bonds_since_the_reactants": "Zn42–Cl147 formed"}, {"state": "the path's start", "is": "a minimum", "energy_eV": -0.84, "lengths_Å": {"Cl146–Zn43": 2.49, "Si145–F130": 3.43, "Si145–Cl146": 2.14}}, {"state": "the saddle", "is": "a saddle", "energy_eV": -0.26, "lengths_Å": {"Cl146–Zn43": 2.32, "Si145–F130": 1.98, "Si145–Cl146": 2.36}, "angles_deg": {"Si145–Cl146–Zn43": 122, "Cl146–Si145–F130": 78}, "imaginary_wavenumber_per_cm": 77, "bonded_neighbours_Å": {"Zn43": "F123 2.06, F87 2.06, F120 2.06, F100 2.07, F97 2.09, Cl146 2.32", "F130": "Si145 1.98, Zn24 2.10, Zn22 2.13", "Si145": "C148 1.84, C152 1.87, F130 1.98, Cl147 2.11, Cl146 2.36", "Cl146": "Zn43 2.32, Si145 2.36"}, "bader_charges_e": {"Zn43": 1.46, "F130": -0.84, "Si145": 2.93, "Cl146": -0.66}, "gap_eV": {"r²SCAN+rVV10": 2.97, "HSE06-D3(BJ)": 4.07}, "dipole_e_Å": -0.09}, {"state": "the path's end", "is": "a minimum", "energy_eV": -1.04, "lengths_Å": {"Cl146–Zn43": 2.18, "Si145–F130": 1.67, "Si145–Cl146": 3.8}, "bonded_neighbours_Å": {"Zn43": "F120 2.07, F123 2.08, F87 2.11, F97 2.15, F100 2.16, Cl146 2.18", "F130": "Si145 1.67", "Si145": "F130 1.67, C148 1.83, C152 1.85, Cl147 2.03", "Cl146": "Zn43 2.18"}, "bader_charges_e": {"Zn43": 1.42, "F130": -0.88, "Si145": 3.06, "Cl146": -0.65}, "gap_eV": {"r²SCAN+rVV10": 2.7, "HSE06-D3(BJ)": 3.78}, "dipole_e_Å": 0.17, "other_bonds_since_the_reactants": "Zn22–F130 and Zn24–F130 parted"}, {"state": "the surface after the step", "is": "a minimum", "lengths_Å": {"Cl146–Zn43": 2.55}, "bonded_neighbours_Å": {"Zn43": "F87 2.03, F97 2.06, F100 2.06, F120 2.07, F123 2.07, Cl146 2.55", "Cl146": "Zn24 2.43, Zn22 2.43, Zn43 2.55"}, "bader_charges_e": {"Zn43": 1.48, "Cl146": -0.61}, "gap_eV": {"r²SCAN+rVV10": 3.8, "HSE06-D3(BJ)": 5.42}, "band_edges_from_the_vacuum_eV": {"r²SCAN+rVV10": {"highest_filled": -8.27, "lowest_empty": -4.48}, "HSE06-D3(BJ)": {"highest_filled": -9.42, "lowest_empty": -4.0}}, "dipole_e_Å": 0.05, "other_bonds_since_the_reactants": "Zn22–Cl146 and Zn24–Cl146 formed"}, {"state": "the leaving gas", "is": "a molecule of SiC₂H₆ClF", "lengths_Å": {"Si145–F130": 1.6}, "bonded_neighbours_Å": {"F130": "Si145 1.60", "Si145": "F130 1.60, C148 1.84, C152 1.84, Cl147 2.06"}, "bader_charges_e": {"F130": -0.87, "Si145": 3.08}, "homo_lumo_gap_eV": {"r²SCAN+rVV10": 7.41, "HSE06-D3(BJ)": 7.7}}]}, "structures": {"about": "Positions in Å of the reacting groups and the atoms that hold them, with the vacuum along +z. The minima and saddles are r²SCAN+rVV10's. The slab is periodic in its plane, so two bonded atoms may be printed a cell apart.", "the path's start": "Zn22 13.29 4.68 13.95; Zn24 13.29 7.81 13.94; Zn43 9.99 6.24 13.97; F87 9.89 6.25 11.94; F97 11.23 4.64 13.87; F100 11.22 7.85 13.90; F120 8.73 4.64 13.96; F123 8.73 7.84 14.00; F130 13.17 6.24 15.12; Si145 11.21 6.24 17.94; Cl146 9.69 6.14 16.44; Cl147 10.10 6.23 19.66; C148 12.06 7.86 17.78; H149 11.34 8.68 17.87; H150 12.78 7.97 18.59; H151 12.59 7.96 16.83; C152 12.21 4.71 17.86; H153 12.96 4.74 18.66; H154 11.59 3.83 18.01; H155 12.73 4.61 16.90", "the saddle": "Zn22 13.28 4.64 13.84; Zn24 13.29 7.86 13.88; Zn43 10.07 6.23 14.00; F87 9.86 6.26 11.95; F97 11.29 4.59 13.56; F100 11.28 7.88 13.77; F120 8.76 4.63 13.97; F123 8.78 7.83 14.08; F130 13.02 6.25 15.20; Si145 12.69 5.98 17.14; Cl146 10.52 5.78 16.23; Cl147 11.94 4.79 18.70; C148 12.57 7.73 17.70; H149 11.60 7.91 18.16; H150 13.34 7.89 18.46; H151 12.73 8.45 16.90; C152 14.42 5.27 17.13; H153 14.75 5.20 18.16; H154 14.44 4.27 16.70; H155 15.10 5.92 16.57", "the path's end": "Zn22 13.27 4.55 13.80; Zn24 13.27 7.92 13.78; Zn43 9.96 6.24 14.10; F87 9.88 6.24 11.98; F97 11.29 4.60 13.73; F100 11.29 7.90 13.72; F120 8.71 4.60 13.91; F123 8.71 7.89 13.90; F130 13.44 6.26 15.42; Si145 14.00 6.31 16.99; Cl146 10.27 6.27 16.25; Cl147 13.39 4.59 17.87; C148 13.29 7.79 17.80; H149 12.20 7.76 17.74; H150 13.59 7.81 18.85; H151 13.64 8.71 17.31; C152 15.84 6.29 16.82; H153 16.32 6.29 17.80; H154 16.18 5.37 16.32; H155 16.21 7.17 16.29", "the deeper bound state": "Zn22 13.27 4.65 13.99; Zn24 13.28 7.84 14.02; Zn42 9.99 3.11 13.90; Zn43 9.97 6.25 13.85; F87 9.83 6.27 11.87; F97 11.24 4.69 13.76; F100 11.22 7.84 13.85; F120 8.72 4.67 13.95; F123 8.74 7.85 14.05; F130 9.89 6.07 16.00; Si145 9.68 5.01 17.22; Cl146 13.22 6.23 15.69; Cl147 10.26 3.16 16.42; C148 7.92 4.94 17.68; H149 7.80 4.36 18.60; H150 7.53 5.95 17.84; H151 7.33 4.47 16.89; C152 10.91 5.45 18.51; H153 10.76 6.48 18.83; H154 10.80 4.80 19.38; H155 11.92 5.36 18.12"}, "run_times": ["search for a molecule's low forms with the learned potential OrbMol-v2, 2 runs (11 atoms): 19 s each on 8 vCPUs (AMD EPYC).", "search for the step's paths with the learned potential PET-MAD and D3(BJ) (155 atoms): 4,464 s on 16 vCPUs (AMD EPYC).", "r²SCAN+rVV10 relaxation, with the learned potential PET-MAD choosing the steps, 13 runs (144 to 155 atoms): 40 to 463 s each on 16 vCPUs (AMD EPYC, Intel Xeon).", "r²SCAN+rVV10 single point, with a search for lower electronic states, 16 runs (144 to 155 atoms): 68 to 132 s each on 16 vCPUs (AMD EPYC, Intel Xeon).", "r²SCAN+rVV10 relaxation of a molecule in the DFT code, with the learned potential PET-MAD choosing the steps, 3 runs (11 atoms): 19 to 27 s each on 8 vCPUs (AMD EPYC).", "r²SCAN+rVV10 single point of a molecule in the DFT code, with a search for lower electronic states, 5 runs (11 atoms): 28 to 40 s each on 8 vCPUs (AMD EPYC).", "r²SCAN+rVV10 search for saddles and their ends in the DFT code, with the learned potential PET-MAD choosing the steps (155 atoms): 1,020 s on 16 vCPUs (AMD EPYC).", "rev-vdW-DF2 single point of a molecule in the DFT code, with a search for lower electronic states, 4 runs (11 atoms): 21 to 32 s each on 8 vCPUs (AMD EPYC).", "RPBE single point of a molecule in the DFT code, with a search for lower electronic states, 4 runs (11 atoms): 11 to 16 s each on 8 vCPUs (AMD EPYC).", "HSE06-D3(BJ) single point of a molecule in the DFT code, with a search for lower electronic states, 4 runs (11 atoms): 25 to 34 s each on 8 vCPUs (AMD EPYC).", "ωB97M-V single point of a molecule in the DFT code, with a search for lower electronic states, 2 runs (11 atoms): 68 to 112 s each on 8 vCPUs (AMD EPYC).", "rev-vdW-DF2 single point, with a search for lower electronic states, 4 runs (144 to 155 atoms): 45 to 77 s each on 16 vCPUs (AMD EPYC).", "RPBE single point, with a search for lower electronic states, 4 runs (144 to 155 atoms): 37 to 86 s each on 16 vCPUs (AMD EPYC, Intel Xeon).", "HSE06-D3(BJ) single point, with a search for lower electronic states, 2 runs (144 to 155 atoms): 18 to 27 s each on one H100.", "ωB97M-V single point, with a search for lower electronic states, 2 runs (144 atoms): 36 to 44 s each on one H200.", "rev-vdW-DF2 single points on 4 structures in the DFT code, with a search for lower electronic states (155 atoms): 307 s on 16 vCPUs (AMD EPYC).", "RPBE single points on 4 structures in the DFT code, with a search for lower electronic states (155 atoms): 223 s on 16 vCPUs (AMD EPYC).", "HSE06-D3(BJ) single points on 4 structures in the DFT code, with a search for lower electronic states (155 atoms): 116 s on one H200.", "ωB97M-V single points on 4 structures in the DFT code, with a search for lower electronic states (155 atoms): 161 s on one H200.", "r²SCAN+rVV10 force constants by finite differences in the DFT code, 5 runs (144 to 155 atoms): 511 to 1,443 s each on 16 vCPUs (AMD EPYC).", "r²SCAN+rVV10 force constants by finite differences in the DFT code, 2 runs (11 atoms): 260 to 350 s each on 8 vCPUs (AMD EPYC).", "search for bound states with the learned potential PET-MAD and D3(BJ) (155 atoms): 374 s on 16 vCPUs (AMD EPYC).", "ωB97M-V single point, with a search for lower electronic states, 2 runs (144 to 155 atoms): 46 to 54 s each on one H100.", "HSE06-D3(BJ) single point, with a search for lower electronic states, 2 runs (144 atoms): 18 s each on one H200.", "search for low forms with the learned potential PET-MAD and D3(BJ) (144 atoms): 1,253 s on 16 vCPUs (Intel Xeon).", "r²SCAN+rVV10 relaxation of a molecule in the DFT code, with the learned potential OrbMol-v2 choosing the steps, 2 runs (11 atoms): 19 to 20 s each on 16 vCPUs (AMD EPYC).", "a run of the DFT code that needed more memory, 2 runs (11 atoms): 52 to 53 s each on 8 vCPUs (AMD EPYC).", "ωB97M-V single point of a molecule in the DFT code, with a search for lower electronic states, 2 runs (11 atoms): 19 to 21 s each on one H200."]}